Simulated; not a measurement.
{"formula": "La2NiOsO6", "space_group": "R-3", "property": "band gap", "method": {"name": "HSE06, without phonons or spin–orbit coupling", "program": "dft", "known_error": "In our tests on 44 magnetic insulators of 3d metals, HSE06 missed the measured gap, mostly an edge of absorption, by 0.7 eV on average, and was usually too wide."}, "notes": ["The least direct gap is taken within one spin.", "HSE06's band edges were sought on its k-mesh, at points where the ground state's bands lie at or near their edges, and where its own levels pointed to a narrower gap. So a place that symmetry doesn't fix is usually taken from those bands, and is only rough.", "Spin–orbit coupling, which is left out, may change this gap.", "An atomic sphere holds only a third to three quarters of a 4d or 5d ion's spin.", "Coordinates of k are in the reciprocal axes of the conventional cell.", "The remaining notes are on the crystal's structure and ground state.", "The magnetic orders were compared without spin–orbit coupling, which is strong on Os, and can change which is lowest.", "r²SCAN+U can choose the wrong magnetic order, or give one to a crystal that really has none."], "caution": "Some of these results are doubtful; see the notes after them.", "values": {"band_gap_eV": 1.73, "gap_type": "indirect", "valence_top_at": "near k = (0.17, 0.14, 1.46)", "conduction_bottom_at": "zone-boundary point k = (0.5, 0, 0.5)", "least_direct_gap_eV": 1.96, "least_direct_gap_at": "near k = (0.2, 0.03, 1.37)", "band_gap_with_spin_orbit_eV": null, "sizes_of_the_largest_moments_within_atomic_spheres_μB": {"Ni": 1.69, "Os": 1}}, "structure": {"cell": {"a": 5.732, "c": 12.986}, "sites": [["La", "6c", 0, 0, 0.252], ["Ni", "3a", 0, 0, 0], ["Os", "3b", 0, 0, 0.5], ["O", "18f", 0.0014, 0.4182, 0.2474]], "relaxed_in": "r²SCAN+U (U = 2.4 eV on Ni)", "starting_structure": "a calculated one from the Alexandria database"}, "ground_state": {"method": "r²SCAN+U", "program": "dft", "energy_above_hull_meV_per_atom": 60, "band_gap_eV": 0.56, "band_gap_with_spin_orbit_eV": 0.41, "magnetic_order": "ferrimagnetic"}, "notes_on_the_results": {"notes": ["Both edges belong to the spin of the positive moments.", "HSE06 can hold up moments and open a false gap in a compound of a 4d or 5d metal that is really a metal, as many ruthenates and molybdates are.", "HSE06 with spin–orbit coupling isn't set up here for magnets. The change that the coupling makes in r²SCAN+U would leave a gap of 1.58 eV, but what it does to this partly filled shell there needn't hold in HSE06."]}, "run_times": {"this_property": ["HSE06 single point with band energies (10 atoms, 4×4×4 k-mesh, bands at 2 k-points, spin-polarised): 24 s on 16 vCPUs (Intel Xeon)."]}}